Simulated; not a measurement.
{"formula": "Rb2Cu2ZrTe4", "space_group": "C222", "property": "effective masses", "method": {"name": "r²SCAN+rVV10 without spin–orbit coupling or phonons, as the bare bands' conductivity masses, averaged over each edge's carriers at 300 K", "program": "The DFT code and BoltzTraP2 26.3.1", "known_error": "In our tests against HSE06 with spin–orbit coupling, r²SCAN's mean masses were 8% off for the electrons of 12 semiconductors and 13% off for the holes of nine, which were mostly too light."}, "notes": ["A carrier's mass is the harmonic mean over directions.", "The distance to the next band is the least at one k-point, among the states within 0.1 eV of the edge.", "Spin–orbit coupling on its heavy atoms can change the masses markedly.", "Coordinates of k are in the reciprocal axes of the conventional cell.", "The remaining notes are on the crystal's structure and ground state.", "r²SCAN+rVV10 puts Cu's and Ag's filled d levels too high, so such a compound's gap is typically 0.6 to 1.1 eV too narrow, and can close."], "values": {"electron_mass_mₑ": 0.65, "electron_masses_by_direction_mₑ": {"along a": 0.43, "along c": 0.55, "along b": 2.1}, "electron_density_of_states_mass_mₑ": 0.74, "effective_density_of_conduction_states_at_300_K_per_cm3": 1.6e+19, "conduction_bottom_at": "zone-boundary point k = (0, 1, 0)", "distance_to_the_next_conduction_band_eV": 0.36, "hole_mass_mₑ": 0.79, "hole_masses_by_direction_mₑ": {"along b": 0.47, "along a": 1.2, "along c": 1.3}, "hole_density_of_states_mass_mₑ": 0.83, "effective_density_of_valence_states_at_300_K_per_cm3": 1.9e+19, "valence_top_at": "zone-boundary point k = (0, 0, 0.5)", "distance_to_the_next_valence_band_eV": 0.48}, "structure": {"cell": {"a": 6.181, "b": 14.718, "c": 6.178}, "sites": [["Rb", "4k", 0.25, 0.25, 0.2468], ["Cu", "2a", 0, 0, 0], ["Cu", "2c", 0.5, 0, 0.5], ["Zr", "2b", 0, 0.5, 0], ["Te", "8l", 0.2399, 0.1024, 0.7398]], "relaxed_in": "r²SCAN+rVV10", "starting_structure": "a calculated one, made by putting other elements into a structure from the Materials Project or the Crystallography Open Database and relaxing it with the learned potential PET-OMat"}, "ground_state": {"method": "r²SCAN+rVV10", "program": "dft", "energy_above_hull_meV_per_atom": 0, "magnetic_order": "none"}, "run_times": {"this_property": ["r²SCAN+rVV10 single point with band energies (9 atoms, 36 k-points, bands at 42 k-points): 31 s on 4 vCPUs (AMD EPYC).", "r²SCAN+rVV10 single point with band energies, 5 runs (9 atoms, 36 k-points): from 8 s (bands at 70 k-points) to 22 s (bands at 320 k-points) on 16 vCPUs (AMD EPYC), summing to 78 s.", "BoltzTraP2, band interpolation and Boltzmann transport (9 atoms, 5 bands, 516 irreducible k-points): 14 s on 4 vCPUs (AMD EPYC).", "Together these used 24 vCPU-minutes."]}}